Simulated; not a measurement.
{"formula": "BaMnO3", "space_group": "P6_3mc", "property": "the electronic and static permittivities, Born charges and optical vibrations at Γ", "method": {"name": "the dielectric response, starting from the crystal as relaxed in PBE+U (U = 3.9 eV on Mn)", "program": "our DFT code", "run_in": "PBE+U", "as_run": ["Our DFT code calculated the response to a field and the vibrations at Γ by perturbation theory in PBE+U, for the relaxed crystal, in its magnetic order and averaged over that order's domains."], "by_quantity": ["birefringence: PBE+U, of the electrons alone, at long wavelengths; in size", "refractive index: PBE+U, of the electrons alone, at long wavelengths"], "in_general": "Perturbation theory gives the electronic permittivity and, except in most magnets, the Born charges. Where it can't take the ground state's functional, another stands in. Harmonic vibrations give the ions' part. Against measurements, r²SCAN's electronic permittivity was typically 5% off (HSE06's 2%), at worst 31% high or 66% low, and the top frequency 3%. Across 120 crystals, r²SCAN's static permittivity was typically 4% off below 20, and 21% above. Our DFT code gives the electrons' response and force constants. A repeat uses VASP. Our own scripts take slopes where runs give only forces or Berry phases, impose symmetry and sum rules, find the modes, and apply Gonze and Lee's formulas."}, "notes": ["Our DFT code calculated the response to a field and the vibrations at Γ by perturbation theory in PBE+U, for the relaxed crystal, in its magnetic order and averaged over that order's domains."], "structure": {"cell": {"a": 5.775, "c": 4.96}, "sites": [["Ba", "2b", "1/3", "2/3", 0], ["Mn", "2a", 0, 0, 0.1826], ["O", "6c", 0.1477, 0.8523, 0.4304]], "relaxed_in": "PBE+U (U = 3.9 eV on Mn)", "starting_structure": "a calculated one from the Materials Project"}, "values": {"electronic_permittivity": 5.06, "static_permittivity": 22.1, "refractive_index": 2.248, "birefringence": 0.546, "lowest_optical_vibration_at_Γ_in_cm⁻¹": 61, "highest_vibration_at_Γ_without_the_longitudinal_shift_in_cm⁻¹": 623, "highest_vibration_at_Γ_with_the_longitudinal_shift_in_cm⁻¹": 641}, "notes_on_the_results": {"notes": ["Electronic permittivity ε∞, with the ions held: 4.21 in the plane of a and b and 6.75 along c, with a mean of 5.06. Well below the gap and above the vibrations, the mean gives a refractive index of 2.248, and the birefringence is 0.546, with the higher index for a field along c.", "Born charges in e, as means over directions: Ba +3.00 (principal values +2.58, +3.21 and +3.21), Mn +3.19 (principal values +1.73, +1.73 and +6.10), O −2.06 (principal values −2.92, −2.09 and −1.18). For a shift and a field along c they are +2.58, +6.10 and −2.89.", "Static permittivity, with the ions free and the cell held: 15.1 in the plane of a and b and 36.2 along c, with a mean of 22.1. Of the 17.1 that the ions add to the mean, 6.55 comes from the vibration at 119 cm⁻¹ (kinetic energy 43% Ba, 31% O and 27% Mn), 6.41 from that at 61 cm⁻¹ (43% Ba, 31% Mn and 26% O) and 3.41 from that at 383 cm⁻¹ (54% O and 46% Mn). The polar vibrations' mean frequency, weighted by what each adds and taken over inverse squares, is 88 cm⁻¹.", "Optical vibrations at Γ, without the longitudinal shift, run from 61 to 623 cm⁻¹, and number 27. The lowest one's kinetic energy is 43% Ba, 31% Mn and 26% O, and the highest one's 100% O. With the field that a long polar wave brings, the highest frequency in any direction is 641 cm⁻¹, and that vibration's kinetic energy is 68% O and 32% Mn."]}, "run_times": {"this_calculation": ["Our DFT code, PBE+U DFPT Γ-point phonons, permittivity and Born charges with their ground state (20 atoms, 48 k-points, 192-point k-mesh for the field's response in a reduced basis, spin-polarised): 36 min on 16 vCPUs (Intel Xeon)."]}}